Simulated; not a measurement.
{"formula": "BaSr3Zr4O12", "space_group": "Pm", "property": "orbital make-up of the electronic states", "method": {"name": "r²SCAN, with Löwdin's projections of the states", "program": "our DFT code", "known_error": "In our tests on 61 crystals, our DFT code and VASP agreed within 0.05 eV on a centre and 1 point on a share nine times in ten, but another choice of orbitals often changes a share by 10 to 60% of itself, and typically moves a centre by 0.1 eV, or by 0.3 for an early metal's d and 0.7 for a metal's p."}, "notes": ["Our DFT code projects the states on free atoms' orbitals, made orthogonal by Löwdin's method, and our own script averages over energy, so counts and shares are approximate.", "A shell's centre is the mean energy of the middle 80% of its filled states, over all its element's atoms, and its marks are the means around their 10% and 90% points. Its count includes its share of the bonds, so a formally empty shell has one too.", "What a shell has below the lowest energy that is counted, as in the 2s bands of N, O and F, is left out, so its count can be short.", "Energies are from the valence-band top, and states are counted down to −12 eV, or −17 for Ba 5p. A shell may have gaps between its marks, so its centre is a mean and needn't be a level. Weight in a distant band can pull a mark far out, and the centre too.", "The shares of the highest filled and the lowest empty state are means over any states that are degenerate with them. Those within 0.3 eV can differ, since a flatter band nearby can outweigh that state.", "The rest of the states lies in shells that aren't named, such as most elements' outer s, or in no orbital, as between the atoms. Most metals' empty p shells aren't projected on, so their neighbours' counts and shares take in part of that weight.", "The empty d shells of Ba and Sr are projected on for the shares, and not for the counts.", "The d shells of Ba and Sr are wide enough to take in part of the neighbours' states, so their weight in the filled states can be too high.", "These states are calculated without spin–orbit coupling, which would split Ba 5p.", "The remaining notes are on the crystal's structure and ground state.", "The gap in r²SCAN is typically 20 to 30% too narrow, by our tests."], "values": {"filled_shells": {"Ba 5p": {"electrons_per_atom": 5.9, "centre_eV": -10.14, "lower_mark_eV": -10.2, "upper_mark_eV": -8.7}, "Zr 4d": {"electrons_per_atom": 1.8, "centre_eV": -2.62, "lower_mark_eV": -3.5, "upper_mark_eV": -1.4}, "O 2p": {"electrons_per_atom": 5.1, "centre_eV": -1.56, "lower_mark_eV": -3.2, "upper_mark_eV": -0.3}}, "shares_within_0.3_eV_of_the_valence_band_top_percent": {"O 2p": 95, "Sr 4d": 2, "Ba 5d": 1, "Zr 4d": 1, "the rest": 2}, "shares_within_0.3_eV_of_the_conduction_band_bottom_percent": {"Zr 4d": 88, "Sr 4d": 5, "O 2p": 3, "Ba 5d": 3, "the rest": 1}, "shares_of_the_highest_filled_state_percent": {"O 2p": 95, "Sr 4d": 1, "Ba 5d": 1, "the rest": 2}, "shares_of_the_lowest_empty_state_percent": {"Zr 4d": 87, "Sr 4d": 5, "Ba 5d": 5, "O 2p": 2, "the rest": 1}}, "structure": {"cell": {"a": 5.845, "b": 8.259, "c": 5.862, "beta": 90.18}, "sites": [["Ba", "1a", 0.0002, 0, 0.0014], ["Sr", "1a", 0.4896, 0, 0.4873], ["Sr", "1b", 0.4981, 0.5, 0.5337], ["Sr", "1b", 0.9905, 0.5, 0.0411], ["Zr", "2c", 0.4952, 0.2531, 0.0117], ["Zr", "2c", 0.9963, 0.2524, 0.5154], ["O", "1a", 0.5437, 0, 0.0366], ["O", "1a", 0.9279, 0, 0.5099], ["O", "1b", 0.064, 0.5, 0.5087], ["O", "1b", 0.4231, 0.5, 0.9853], ["O", "2c", 0.2226, 0.2294, 0.2386], ["O", "2c", 0.2803, 0.2126, 0.7285], ["O", "2c", 0.7212, 0.2909, 0.2878], ["O", "2c", 0.7764, 0.2862, 0.7926]], "relaxed_in": "r²SCAN", "starting_structure": "a calculated one from the Materials Project"}, "ground_state": {"method": "r²SCAN", "program": "our DFT code", "energy_above_hull_meV_per_atom": 9, "magnetic_order": "none"}, "notes_on_the_results": {"notes": ["The highest energy at which Ba 5p holds most of the states is −9.96 eV, and the next band begins 6.25 eV above that."]}, "run_times": {"this_property": ["Our DFT code, r²SCAN single point with density of states, 2 runs (20 atoms, 75 k-points, 700-point k-mesh for the density of states): 77 to 82 s each on 16 vCPUs (AMD EPYC).", "Of these, the runs added for the analysis of the shells (methods run: r²SCAN) used 22 vCPU-minutes.", "Of these, the runs added for the analysis of the band edges (methods run: r²SCAN) used 21 vCPU-minutes.", "A calculation may also rest on runs that weren't added for it."]}}